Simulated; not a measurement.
{"formula": "LiTlTeS3", "space_group": "Cmcm", "property": "plasma frequency and Fermi velocity", "method": {"name": "r²SCAN", "program": "The DFT code and BoltzTraP2 26.3.1", "known_error": "In our tests on 28 metals, its plasma frequencies missed the measured ones by 13% in the median and were mostly too high, most of all in the magnets Fe and FeSn, at 1.7 and 2.6 times the measured."}, "notes": ["BoltzTraP2 interpolated the bands from 6916 irreducible k-points. The sums over the Fermi surface are at 300 K, without spin–orbit coupling. The plasma frequency is Drude's, unscreened. All electrons are taken to have one mean free path λ, which isn't calculated. Correlations that make electrons heavier are left out."], "caution": "Some of these results are doubtful; see the notes after them.", "structure": {"cell": {"a": 3.885, "b": 13.606, "c": 10.55}, "sites": [["Li", "4c", 0, 0.4324, 0.25], ["Tl", "4c", 0, 0.7175, 0.25], ["Te", "4a", 0, 0, 0], ["S", "4c", 0, 0.037, 0.25], ["S", "8f", 0, 0.3685, 0.0368]], "relaxed_in": "r²SCAN", "starting_structure": "a calculated one from the Alexandria database"}, "values": {"plasma_frequency_eV": 2.27, "rms_fermi_velocity_1e5_m_per_s": 7.49, "resistivity_times_mean_free_path_1e-16_ohm_m2": 80.3, "lowest_plasma_frequency_eV": 0.45, "highest_plasma_frequency_eV": 3.77, "resistivity_times_mean_free_path_along_best_axis_1e-16_ohm_m2": 31.3, "resistivity_times_mean_free_path_along_worst_axis_1e-16_ohm_m2": null}, "ground_state": {"method": "r²SCAN", "program": "dft", "energy_above_hull_meV_per_atom": 73, "magnetic_order": "none"}, "notes_on_the_results": {"notes": ["The plasma frequency is 3.77 eV along c, 1.04 along a and 0.45 along b, with a root mean square of 2.27. On their own k-mesh, these sums have 0.082 states per eV and atom at the Fermi level.", "The resistivity times λ is 31.3 × 10⁻¹⁶ Ω m² along c, 223 along a and 1100 along b, with a harmonic mean of 80.3. A product of over 999 isn't given as a value, since it is only rough, and the k-mesh's noise can make it far too low.", "Its free electrons move almost only along one direction. Such a metal often opens a gap by a Peierls distortion, which needs a larger cell or less symmetry than the relaxation allows."]}, "run_times": {"this_property": ["r²SCAN single point with band energies, 15 runs (12 atoms, 160 k-points): from 8 s (bands at 320 k-points) to 67 s (bands at 1,729 k-points) on 16 vCPUs, summing to 6.6 min.", "BoltzTraP2, band interpolation and Boltzmann transport, 5 runs (12 atoms, 3 bands): from 3 s (144 irreducible k-points) to 47 s (2,502 irreducible k-points) on 4 vCPUs (AMD EPYC), summing to 68 s.", "BoltzTraP2, band interpolation and Boltzmann transport (12 atoms, 3 bands, 6,916 irreducible k-points): 2.5 min on 32 vCPUs (Intel Xeon).", "Together these used 3.1 vCPU-hours."]}}